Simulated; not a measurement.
{"formula": "Sr6S5", "space_group": "C2/m", "property": "relaxed structure and formation energy", "method": {"name": "r²SCAN+rVV10", "program": "dft"}, "notes": ["A learned potential took the relaxation's first steps, and DFT finished it. No distortion of lower symmetry was looked for, except any that an order of spins or orbitals brings, so the crystal may be unstable against one.", "The hull is built from a list of measured and predicted phases of these elements, in the same method. Most of those were relaxed by a learned potential and then loosely by DFT, which in a few left the potential's cell as it was.", "A label such as Sr1 counts that element's sites, in the structure's order.", "Our list of phases has no other structure of this formula, so none was compared."], "caution": "Some of these results are doubtful; see the notes after them.", "values": {"formation_energy_eV_per_atom": -2.222, "energy_above_hull_meV_per_atom": 41, "cohesive_energy_eV_per_atom": 4.68, "band_gap_eV": 0.35, "gap_is_direct": false, "least_direct_gap_eV": 0.4, "density_g_per_cm3": 3.49, "volume_Å3_per_atom": 29.7, "magnetic_order": "none", "dimensions_of_bonding": 3, "is_polar": false, "nearest_neighbours_Å": {"Sr–S": 3.0}, "neighbours": {"Sr1": "5 S at 3.01 Å [SrS₅ square pyramid]", "Sr2": "5 S (1 at 3.00 and 4 at 3.01 Å) [SrS₅ square pyramid]", "S1": "6 Sr at 3.01 Å", "S2": "6 Sr (2 at 3.00 and 4 at 3.01 Å)", "S3": "6 Sr at 3.01 Å"}, "lowest_mixture_of_other_formulas": [{"formula": "SrS", "space_group": "Fm-3m", "share_of_atoms": 0.909, "formation_energy_eV_per_atom": -2.489, "structure_is_from": "the Materials Project"}, {"formula": "Sr", "share_of_atoms": 0.091}], "energy_above_that_mixture_meV_per_atom": 41}, "structure": {"cell": {"a": 7.369, "b": 12.763, "c": 7.371, "beta": 109.5}, "sites": [["Sr", "4i", 0.25, 0, 0.7505], ["Sr", "8j", 0.2503, 0.1666, 0.2505], ["S", "2a", 0, 0, 0], ["S", "4g", 0, 0.3324, 0], ["S", "4h", 0, 0.1665, 0.5]], "relaxed_in": "r²SCAN+rVV10", "before_relaxation": {"source": "a calculated one from the Alexandria database", "space_group": "C2/m", "cell": {"a": 7.429, "b": 12.865, "c": 7.432, "beta": 109.5}, "sites": [["Sr", "4i", 0.2495, 0, 0.7512], ["Sr", "8j", 0.2498, 0.167, 0.2504], ["S", "2a", 0, 0, 0], ["S", "4g", 0, 0.3326, 0], ["S", "4h", 0, 0.1664, 0.5]]}}, "notes_on_the_results": {"notes": ["With a gap as narrow as this crystal's, r²SCAN+rVV10 can put the wrong valley lowest, as it does in Ge.", "Through its 5 S, each Sr shares edges with 8 Sr, and corners with 9 Sr (Sr–S–Sr 90 to 180°).", "The formation energy is relative to fcc Sr (ferromagnetic in r²SCAN+rVV10, unlike the real metal; the moments lower that metal by about 8 meV per Sr atom) and orthorhombic S₈.", "The relaxed crystal is itself among the listed phases, one from Alexandria.", "No moments survive from a start with parallel spins.", "The band gap is indirect, from a point near k = (0.47, 0, 0.2) to the zone-boundary point k = (0, 1, 0). The least direct gap lies at the zone-boundary point k = (0, 1, 0). Here k is in the reciprocal axes of the conventional cell.", "In r²SCAN+rVV10, a gap as narrow as this crystal's is often half the real one, or less."], "on_the_method": {"known_error": "On compounds with a large volume per atom in our tests, it missed measured formation enthalpies by 0.06 eV per atom and volumes by 1.7% on average. Its competing phases and elements may have used any of our builds. Put on one zero, their energies agreed within 0.13 meV per atom in nine of ten, but about one magnetic run in fifty ended in another state."}}, "run_times": {"relaxation_and_ground_state": ["The learned potential PET-MAD, first guess at the structure, which DFT may not use (11 atoms): 11 s on 4 vCPUs (AMD EPYC).", "r²SCAN+rVV10 single point, 3 runs (11 atoms): from 6 s (32 k-points, light settings) to 14 s (3×3×3 k-mesh, spin-polarised) on 4 vCPUs (AMD EPYC), summing to 32 s.", "r²SCAN+rVV10 single point (11 atoms, 5×5×5 k-mesh): 6 s on 16 vCPUs (AMD EPYC).", "r²SCAN+rVV10 relaxation (11 atoms, 4×4×4 k-mesh, 4 steps): 8 s on 16 vCPUs (AMD EPYC).", "r²SCAN+rVV10 single point with band energies, 3 runs (11 atoms, 84 k-points): from 7 s (bands at 53 k-points) to 12 s (bands at 131 k-points) on 16 vCPUs, summing to 27 s.", "Together these used 14 vCPU-minutes."]}}